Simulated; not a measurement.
{"formula": "Ca2Ni3ZnSi4", "space_group": "P-4m2", "property": "plasma frequency and Fermi velocity", "method": {"name": "r²SCAN", "program": "The DFT code and BoltzTraP2 26.3.1", "known_error": "In our tests on 28 metals, its plasma frequencies missed the measured ones by 13% in the median and were mostly too high, most of all in the magnets Fe and FeSn, at 1.7 and 2.6 times the measured."}, "notes": ["BoltzTraP2 interpolated the bands from 845 irreducible k-points. The sums over the Fermi surface are at 300 K, without spin–orbit coupling. The plasma frequency is Drude's, unscreened. All electrons are taken to have one mean free path λ, which isn't calculated. Correlations that make electrons heavier are left out."], "structure": {"cell": {"a": 3.981, "c": 9.739}, "sites": [["Ca", "2g", 0, 0.5, 0.254], ["Ni", "1a", 0, 0, 0], ["Ni", "2g", 0, 0.5, 0.6208], ["Zn", "1b", 0.5, 0.5, 0], ["Si", "1c", 0.5, 0.5, 0.5], ["Si", "1d", 0, 0, 0.5], ["Si", "2g", 0, 0.5, 0.8586]], "relaxed_in": "r²SCAN", "starting_structure": "a calculated one from the Alexandria database"}, "values": {"plasma_frequency_eV": 5.18, "rms_fermi_velocity_1e5_m_per_s": 6.09, "resistivity_times_mean_free_path_1e-16_ohm_m2": 11.6, "lowest_plasma_frequency_eV": 4.03, "highest_plasma_frequency_eV": 5.67, "resistivity_times_mean_free_path_along_best_axis_1e-16_ohm_m2": 9.76, "resistivity_times_mean_free_path_along_worst_axis_1e-16_ohm_m2": 18.9}, "ground_state": {"method": "r²SCAN", "program": "dft", "energy_above_hull_meV_per_atom": 26, "magnetic_order": "none"}, "notes_on_the_results": {"notes": ["The plasma frequency is 5.67 eV in the ab plane and 4.03 along c, with a root mean square of 5.18. On their own k-mesh, these sums have 0.43 states per eV and atom at the Fermi level.", "The resistivity times λ is 9.76 × 10⁻¹⁶ Ω m² in the ab plane and 18.9 along c, with a harmonic mean of 11.6."]}, "run_times": {"this_property": ["r²SCAN single point with band energies (10 atoms, 294 k-points, bands at 60 k-points): 18 s on 4 vCPUs (AMD EPYC).", "r²SCAN single point with band energies, 6 runs (10 atoms, 294 k-points): from 13 s (bands at 140 k-points) to 23 s (bands at 320 k-points) on 16 vCPUs (AMD EPYC), summing to 1.9 min.", "BoltzTraP2, band interpolation and Boltzmann transport, 4 runs (10 atoms): from 5 s (6 bands, 60 irreducible k-points) to 8 s (7 bands, 845 irreducible k-points) on 4 vCPUs (Intel Xeon), summing to 24 s.", "Together these used 33 vCPU-minutes."]}}